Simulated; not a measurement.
{"material": "amorphous SiO₂/largely crystalline HfO₂ with an oxide layer of 75% P and 25% Al", "family": "dipole layers between amorphous silica and largely crystalline hafnia", "design": {"dopant": "P", "codopant": "Al", "share": 25}, "added_cations_1e14_per_cm2": {"Al": 1.81, "P": 5.44}, "method": "Learned potentials made this structure. NEP89 quenched the two films, and PET-MAD relaxed them, and then, with every mass set to 25 u, melted the middle of the stack at 5000 K, held it at 3200 K for 4.5 ps, cooled it to 1400 K in 9 ps and then to 100 K, and relaxed it. r²SCAN at 500 eV (PAW, Γ point, dipole correction) then relaxed it for up to 12 steps, towards 0.12 eV/Å. Atoms tagged 0 stayed where the potentials put them, and those tagged 2 moved as one body. The undoped stacks' and crystalline oxides' values were calculated beforehand in the DFT code, with the same PAW files. A threshold shift is the vacuum step of a blank, which is the same stack with a layer of HfO₂, less this stack's. In trials with P alone, no chain of bonds joined the silica to the hafnia in 3 of 16 cells. The shift of such a cell is that of two separate faces with the oxide between them, and not of a bonded gate stack.", "check_against_measurements": "This method missed its check: for six elements, differences between mean shifts were 0.32 V off, where 0.25 was allowed and predicting no change gives 0.44. That supports a large change's direction, and not its size. The other quantities are unchecked. Measured with Al alone, in other stacks: +40 mV for each 10¹⁴/cm² (Suarez-Segovia et al., IEEE Electron Device Letters), and +0.12 V for 0.56 nm of its oxide (Zheng et al., IEEE Transactions on Electron Devices, 2022). No measured shift was compared for P.", "limits": "There is no silicon channel, gate metal or fixed charge, and the layer was put at the interface by hand. The potentials have no explicit long-range electrostatics. PET-MAD's energies favour large dipoles more than r²SCAN's do, so it probably exaggerates differences between layers. The slab's free faces can set its gap. The melt's height is fixed by an assumed volume for each oxide, which the added thickness mostly repeats.", "note": "This is one small glass. Its step scatters from glass to glass by 0.6 to 1.2 V, depending on the layer, so only the mean of many is a prediction. A state's shares are as the DFT code divides it among the atoms, and another division would give other shares.", "zero_of_the_shifts": "The blank only adds HfO₂ to HfO₂, which should shift nothing, yet its vacuum step lies 0.26 ± 0.05 V from that of the stack with no layer, for an unknown cause. So the zero of these shifts is unsure by about that much, and those from the blank were mostly more negative than the measured ones.", "threshold_shift_of_all_cells_V": {"mean": -0.291, "standard_error": 0.093, "cells": 126, "mean_from_the_stack_with_no_layer": -0.027}, "r2SCAN": {"vacuum_step_hafnia_less_silica_eV": -0.671, "slab_gap_eV": 3.805, "highest_filled_state_shares": {"O": 0.94, "Si": 0.0, "Hf": 0.02, "Al": 0.0, "P": 0.04}, "lowest_empty_state_shares": {"O": 0.39, "Si": 0.0, "Hf": 0.6, "Al": 0.01, "P": 0.0}, "threshold_shift_V": -0.956, "largest_force_left_eV_per_angstrom": 0.087, "dopants": {"Al": {"effective_coordination_number": 5.39, "oxygen_bond_angstrom": 1.922, "share_of_its_oxygens_on_Si": 0.0, "share_of_its_oxygens_on_Hf": 0.92}, "P": {"effective_coordination_number": 3.89, "oxygen_bond_angstrom": 1.535, "share_of_its_oxygens_on_Si": 0.0, "share_of_its_oxygens_on_Hf": 0.87}}, "Si_O_Si_bridges": 48, "oxygens_on_one_Si": 1, "O_O_bonds": 0}, "structure_from_the_learned_potentials": {"cell_angstrom": [10.5, 10.5, 30.0], "elements": "O O O Si O Si Si Si O O O O O O Si O Si Si O O O O O O Si O Si O O Si Si Si O Si O O O Si Si O O O O O O O O Si O O O Si O Si O O O O O O Si O Si O Si O Si O Si O Si O O O O O O O Hf O O O O O O Hf Hf Hf O Hf O Hf O O Hf O O O O O O O O O O Hf O O Hf O O O O Hf O Hf Hf O O O O Hf O Hf O O Hf O O O Hf Hf O O Hf Hf Hf Hf O Hf Hf O O Hf Al O P P O O O O O O O O O P O O O O P O P O Al O P O", "tags": "10100011111111100111100011000101010111110011101110101110000000100111000011211211212212221111122212121121122211221111222221211221111121222221222111111111111111111111111111", "positions_angstrom": [[5.691, 7.88, 11.483], [4.009, 0.845, 5.834], [1.001, 1.354, 12.072], [4.506, 9.771, 5.949], [3.148, 3.468, 6.301], [2.521, 4.906, 6.897], [3.256, 4.922, 9.838], [9.063, 2.975, 9.329], [5.272, 10.316, 12.433], [9.772, 5.636, 11.078], [9.195, 2.5, 12.542], [10.268, 9.115, 12.313], [1.836, 5.482, 10.348], [8.355, 7.324, 12.428], [5.109, 1.472, 12.622], [4.399, 2.02, 8.194], [7.486, 9.611, 6.14], [4.05, 1.964, 9.828], [3.445, 1.557, 12.682], [2.955, 0.794, 10.229], [7.644, 9.754, 11.87], [7.993, 0.663, 5.999], [10.472, 0.589, 6.383], [8.596, 8.468, 5.726], [6.103, 9.453, 11.403], [7.156, 5.952, 10.49], [9.773, 7.464, 6.282], [3.448, 8.718, 5.237], [9.188, 4.302, 8.411], [2.447, 0.671, 11.781], [3.411, 1.947, 6.896], [8.286, 5.931, 11.635], [0.634, 7.739, 5.392], [0.164, 2.69, 11.825], [2.069, 1.305, 7.554], [2.295, 9.554, 12.124], [1.246, 6.909, 12.417], [8.84, 8.71, 11.701], [0.832, 5.538, 11.598], [7.831, 3.126, 10.414], [2.666, 6.396, 6.189], [0.243, 10.16, 8.779], [9.014, 8.512, 10.087], [3.281, 3.361, 10.159], [0.854, 4.088, 12.359], [9.349, 5.873, 6.209], [5.879, 9.866, 9.853], [1.168, 8.436, 11.795], [1.066, 8.171, 10.183], [8.902, 1.745, 8.277], [5.249, 1.863, 10.915], [9.834, 4.478, 6.922], [4.504, 5.691, 10.535], [7.781, 3.115, 12.036], [10.4, 2.802, 10.221], [1.863, 9.152, 7.078], [10.144, 7.732, 7.858], [6.03, 9.548, 5.367], [9.42, 3.087, 6.117], [0.948, 4.583, 7.071], [9.185, 1.55, 6.677], [3.348, 5.159, 8.255], [5.724, 6.716, 10.346], [7.209, 9.273, 7.703], [2.166, 7.961, 5.963], [6.477, 2.642, 12.858], [10.366, 8.631, 9.184], [7.809, 4.707, 12.678], [1.078, 0.036, 7.439], [4.611, 9.432, 7.546], [5.838, 8.989, 8.501], [5.655, 7.423, 8.889], [8.967, 2.597, 19.331], [5.958, 6.108, 19.206], [1.716, 4.29, 24.71], [0.063, 6.329, 16.163], [8.928, 5.967, 17.913], [4.155, 0.781, 24.76], [5.28, 10.263, 15.422], [5.223, 1.294, 14.319], [1.751, 2.544, 22.754], [0.924, 4.23, 20.973], [1.715, 0.79, 24.707], [6.967, 7.785, 24.711], [8.258, 0.523, 20.47], [5.592, 4.284, 23.237], [0.344, 4.287, 23.235], [8.26, 6.033, 24.335], [8.244, 7.868, 20.632], [7.397, 2.464, 20.632], [0.502, 0.897, 21.04], [1.815, 6.278, 20.689], [7.274, 8.994, 18.471], [4.157, 4.283, 24.761], [5.592, 0.782, 23.238], [9.405, 0.786, 24.763], [2.959, 0.631, 20.966], [1.753, 9.535, 22.753], [7.069, 9.808, 16.074], [9.408, 4.285, 24.76], [2.924, 8.113, 20.251], [0.611, 7.816, 21.229], [9.724, 2.538, 22.945], [2.359, 2.672, 16.802], [8.559, 4.625, 20.555], [8.259, 9.533, 24.336], [9.729, 9.538, 22.947], [4.476, 2.533, 22.947], [6.98, 9.42, 20.506], [1.087, 2.443, 19.107], [7.002, 6.036, 22.752], [9.727, 6.036, 22.941], [3.542, 2.903, 20.085], [4.775, 4.391, 19.447], [5.689, 7.704, 21.149], [9.914, 0.829, 19.12], [8.258, 2.535, 24.338], [4.477, 9.532, 22.945], [7.003, 9.53, 22.754], [6.967, 4.287, 24.708], [1.717, 7.784, 24.704], [6.794, 4.6, 14.781], [1.753, 6.032, 22.748], [0.025, 7.64, 17.824], [0.663, 6.113, 19.08], [4.477, 6.033, 22.944], [0.341, 0.789, 23.237], [3.588, 5.836, 19.965], [5.864, 1.024, 21.05], [5.983, 4.132, 21.068], [1.606, 9.538, 20.645], [4.347, 0.871, 19.606], [9.409, 7.783, 24.757], [2.694, 0.664, 18.375], [0.344, 7.784, 23.232], [5.595, 7.782, 23.238], [3.008, 6.032, 24.333], [3.007, 2.534, 24.336], [4.157, 7.782, 24.761], [7.288, 6.188, 20.67], [3.008, 9.532, 24.335], [7.001, 2.533, 22.755], [6.964, 0.784, 24.708], [10.116, 4.267, 19.301], [1.948, 2.312, 20.843], [1.881, 7.92, 17.081], [1.739, 1.722, 17.714], [5.68, 2.668, 17.287], [4.253, 7.638, 17.877], [5.24, 5.75, 13.85], [10.159, 4.006, 17.206], [9.134, 8.698, 16.843], [5.066, 9.525, 19.571], [6.637, 3.108, 16.167], [0.473, 0.961, 17.324], [8.477, 0.493, 17.699], [6.209, 6.198, 15.917], [3.345, 8.002, 16.748], [8.582, 4.97, 15.471], [4.682, 3.81, 17.457], [5.488, 8.27, 14.542], [3.718, 6.905, 15.603], [5.181, 6.848, 14.94], [0.243, 9.343, 19.101], [7.989, 9.617, 17.288], [3.621, 9.381, 16.15], [4.583, 7.607, 19.657], [5.176, 1.231, 17.102], [9.558, 5.287, 16.639], [6.221, 2.596, 18.808]]}, "structure_after_r2SCAN": {"cell_angstrom": [10.5, 10.5, 30.0], "elements": "O O O Si O Si Si Si O O O O O O Si O Si Si O O O O O O Si O Si O O Si Si Si O Si O O O Si Si O O O O O O O O Si O O O Si O Si O O O O O O Si O Si O Si O Si O Si O Si O O O O O O O Hf O O O O O O Hf Hf Hf O Hf O Hf O O Hf O O O O O O O O O O Hf O O Hf O O O O Hf O Hf Hf O O O O Hf O Hf O O Hf O O O Hf Hf O O Hf Hf Hf Hf O Hf Hf O O Hf Al O P P O O O O O O O O O P O O O O P O P O Al O P O", "tags": "10100011111111100111100011000101010111110011101110101110000000100111000011211211212212221111122212121121122211221111222221211221111121222221222111111111111111111111111111", "positions_angstrom": [[5.697, 7.852, 11.463], [4.009, 0.845, 5.834], [0.981, 1.289, 11.988], [4.506, 9.771, 5.949], [3.148, 3.468, 6.301], [2.521, 4.906, 6.897], [3.281, 4.893, 9.835], [9.081, 2.97, 9.304], [5.356, 10.277, 12.55], [9.815, 5.636, 11.006], [9.185, 2.418, 12.464], [10.292, 9.068, 12.308], [1.865, 5.436, 10.35], [8.372, 7.283, 12.39], [5.079, 1.497, 12.591], [4.399, 2.02, 8.194], [7.486, 9.611, 6.14], [4.042, 1.927, 9.813], [3.422, 1.491, 12.606], [2.955, 0.743, 10.173], [7.66, 9.725, 11.874], [7.993, 0.663, 5.999], [10.472, 0.589, 6.383], [8.596, 8.468, 5.726], [6.126, 9.41, 11.415], [7.193, 5.958, 10.417], [9.773, 7.464, 6.282], [3.448, 8.718, 5.237], [9.188, 4.302, 8.411], [2.421, 0.607, 11.72], [3.411, 1.947, 6.896], [8.328, 5.917, 11.556], [0.634, 7.739, 5.392], [0.168, 2.647, 11.795], [2.069, 1.305, 7.554], [2.323, 9.498, 12.084], [1.271, 6.862, 12.399], [8.86, 8.68, 11.704], [0.848, 5.494, 11.585], [7.81, 3.072, 10.327], [2.666, 6.396, 6.189], [0.243, 10.16, 8.779], [9.02, 8.514, 10.084], [3.312, 3.331, 10.165], [0.838, 4.042, 12.342], [9.349, 5.873, 6.209], [5.864, 9.853, 9.876], [1.181, 8.383, 11.782], [1.072, 8.145, 10.163], [8.902, 1.745, 8.277], [5.249, 1.786, 10.902], [9.834, 4.478, 6.922], [4.538, 5.653, 10.508], [7.812, 3.078, 11.934], [10.414, 2.81, 10.192], [1.863, 9.152, 7.078], [10.144, 7.732, 7.858], [6.03, 9.548, 5.367], [9.42, 3.087, 6.117], [0.948, 4.583, 7.071], [9.185, 1.55, 6.677], [3.348, 5.159, 8.255], [5.744, 6.689, 10.327], [7.209, 9.273, 7.703], [2.166, 7.961, 5.963], [6.493, 2.681, 12.777], [10.368, 8.628, 9.185], [7.882, 4.653, 12.531], [1.078, 0.036, 7.439], [4.611, 9.432, 7.546], [5.838, 8.989, 8.501], [5.655, 7.423, 8.889], [9.219, 2.398, 18.854], [6.131, 5.915, 18.652], [1.966, 4.079, 24.169], [0.16, 6.157, 15.654], [9.072, 5.834, 17.461], [4.405, 0.57, 24.219], [5.455, 10.094, 14.893], [5.19, 1.411, 14.249], [2.002, 2.332, 22.212], [1.121, 4.054, 20.449], [1.965, 0.579, 24.165], [7.218, 7.574, 24.17], [8.493, 0.299, 19.897], [5.843, 4.073, 22.696], [0.595, 4.076, 22.693], [8.511, 5.822, 23.793], [8.455, 7.658, 19.961], [7.652, 2.243, 20.13], [0.754, 0.692, 20.491], [2.022, 6.06, 20.148], [7.423, 8.939, 17.843], [4.408, 4.072, 24.22], [5.843, 0.571, 22.697], [9.656, 0.575, 24.221], [3.2, 0.383, 20.401], [2.003, 9.324, 22.211], [7.314, 9.774, 15.44], [9.659, 4.074, 24.219], [3.141, 7.876, 19.747], [0.816, 7.603, 20.684], [9.974, 2.327, 22.403], [2.562, 2.557, 16.268], [8.776, 4.435, 20.041], [8.509, 9.322, 23.795], [9.979, 9.327, 22.406], [4.726, 2.322, 22.406], [7.198, 9.214, 19.922], [1.321, 2.262, 18.573], [7.253, 5.824, 22.21], [9.977, 5.824, 22.4], [3.778, 2.682, 19.568], [4.997, 4.162, 18.909], [5.926, 7.485, 20.606], [10.165, 0.646, 18.558], [8.508, 2.324, 23.796], [4.728, 9.321, 22.403], [7.254, 9.318, 22.212], [7.218, 4.076, 24.166], [1.967, 7.573, 24.163], [6.818, 4.336, 14.516], [2.004, 5.821, 22.207], [0.161, 7.48, 17.325], [0.878, 5.932, 18.527], [4.728, 5.822, 22.403], [0.592, 0.578, 22.696], [3.788, 5.581, 19.439], [6.108, 0.781, 20.515], [6.206, 3.941, 20.524], [1.828, 9.303, 20.12], [4.607, 0.634, 19.053], [9.659, 7.572, 24.216], [2.952, 0.529, 17.81], [0.595, 7.573, 22.691], [5.846, 7.571, 22.696], [3.259, 5.821, 23.792], [3.258, 2.323, 23.794], [4.408, 7.571, 24.22], [7.487, 5.985, 20.104], [3.259, 9.32, 23.794], [7.251, 2.322, 22.213], [7.215, 0.573, 24.166], [10.325, 4.087, 18.801], [2.206, 2.042, 20.301], [1.973, 7.834, 16.504], [1.98, 1.573, 17.17], [5.996, 2.354, 16.851], [4.314, 7.412, 17.364], [5.355, 5.557, 13.442], [10.259, 3.846, 16.704], [9.321, 8.567, 16.276], [5.26, 9.272, 19.035], [7.036, 2.757, 15.81], [0.729, 0.79, 16.768], [8.736, 0.38, 17.116], [6.167, 5.93, 15.609], [3.449, 7.854, 16.234], [8.613, 4.846, 15.074], [4.988, 3.503, 16.905], [5.707, 8.032, 14.2], [3.769, 6.773, 15.067], [5.279, 6.63, 14.541], [0.454, 9.16, 18.57], [8.199, 9.533, 16.681], [3.827, 9.235, 15.684], [4.785, 7.362, 19.118], [5.478, 0.912, 16.764], [9.658, 5.14, 16.177], [6.48, 2.38, 18.37]]}, "run_times": ["melt and quench of 2 cells with the learned potential PET-MAD, 64 runs (170 atoms): 2,314 to 6,516 s each on 4 vCPUs (AMD EPYC, Intel Xeon).", "r²SCAN relaxation, 128 runs (170 atoms): 113 to 1,440 s each on 16 vCPUs (AMD EPYC, Intel Xeon).", "HSE06 single point, 3 runs (170 atoms): 576 to 967 s each on 16 vCPUs (AMD EPYC, Intel Xeon)."]}